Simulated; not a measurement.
{"formula": "RbTh2Se6", "space_group": "Immm", "property": "electric field gradients and quadrupole couplings", "method": {"name": "r²SCAN+rVV10", "program": "dft", "known_error": "In our tests on 74 crystals, 83 quadrupole couplings of various elements lay typically 10% from the measured ones, and within 25% four times in five, though small ones can be far off."}, "notes": ["The gradients are for atoms at rest. Vzz is the tensor's principal value of largest size. A coupling is the size of eQVzz/h, for the isotope's tabulated quadrupole moment Q (Stone, IAEA, INDC(NDS)-0833, 2021). A site's number counts its element's sites in the structure's order.", "Spin–orbit coupling is left out, which can move the gradients at and beside Th. In our tests it moved some heavy elements' by next to nothing, and Bi's in Bi₂Se₃ by over half.", "We haven't compared a gradient at Th with measurement, so the known error doesn't cover it."], "caution": "Some of these results are doubtful; see the notes after them.", "values": {"sites": {"Rb": {"Vzz_1e21_V_per_m2": -2.13, "asymmetry": 0.61, "Vzz_axis": "along c", "isotope": "87Rb", "quadrupole_coupling_size_MHz": 6.87, "highest_NQR_line_MHz": 3.64}, "Th": {"Vzz_1e21_V_per_m2": 12.2, "asymmetry": 0.2, "isotope": "229Th", "quadrupole_coupling_size_MHz": 915, "highest_NQR_line_MHz": 273}, "Se1": {"Vzz_1e21_V_per_m2": -1.68, "asymmetry": 0.82}, "Se2": {"Vzz_1e21_V_per_m2": 41.6, "asymmetry": 0.07}}}, "structure": {"cell": {"a": 4.229, "b": 5.564, "c": 22.504}, "sites": [["Rb", "2a", 0, 0, 0], ["Th", "4j", 0.5, 0, 0.3213], ["Se", "4i", 0, 0, 0.2284], ["Se", "8l", 0, 0.2455, 0.3941]], "relaxed_in": "r²SCAN+rVV10", "starting_structure": "a calculated one from the Materials Project"}, "ground_state": {"method": "r²SCAN+rVV10", "program": "dft", "energy_above_hull_meV_per_atom": 0, "magnetic_order": "none"}, "notes_on_the_results": {"notes": ["At Th, Se1 and Se2, a coarser mesh of k-points may change the gradient by up to a quarter, or by 0.04 × 10²¹ V/m² where it is small.", "Where the asymmetry is near 1, Vzz's sign and axis say little."]}, "run_times": {"this_property": ["r²SCAN+rVV10 single point with electric field gradients, 2 runs (9 atoms): 10 s (675 k-points) and 26 s (1,620 k-points) on 16 vCPUs (AMD EPYC)."]}}